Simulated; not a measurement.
{"formula": "TlMnCrS3", "space_group": "P2_1/m", "property": "refractive index and optical absorption", "method": {"name": "r²SCAN by independent particles, moved to HSE06's gap, without excitons, local fields, phonons or spin–orbit coupling", "program": "dft", "known_error": "We have no test on magnets, and in our tests on 54 other crystals with direct gaps over 1.2 eV, it missed the refractive index measured below the gap by 3% on average."}, "notes": ["In a magnet one shift for all transitions is crude, and those within an ion's own shell, which colour many such crystals, are missing. If p, d or f levels of Tl form a band edge, spin–orbit coupling mixes them, which can brighten a weak or forbidden transition, though not one that parity forbids, and can shrink the spread between polarisations.", "Spin–orbit coupling, which is left out, narrows the band gap by an estimated 0.10 eV, and may move the onsets by as much.", "HSE06 can open a false gap in a magnetic chalcogenide, pnictide or intermetallic compound of V, Cr, Fe, Co or Ni that is really a metal, or make a real gap far too wide: in one of our tests three times the measured one.", "The onsets share the error of HSE06's gap. In our tests on 44 magnetic insulators of 3d metals, HSE06 missed the measured gap, mostly an edge of absorption, by 0.7 eV on average, and was usually too wide.", "The remaining notes are on the crystal's structure and ground state.", "With spin–orbit coupling a gap in r²SCAN is usually too narrow, so it needn't be nearer the real one than the gap without.", "r²SCAN can choose the wrong magnetic order, or give one to a crystal that really has none."], "caution": "Some of these results are doubtful; see the notes after them.", "structure": {"cell": {"a": 8.104, "b": 3.682, "c": 9.829, "beta": 117.12}, "sites": [["Tl", "2e", 0, 0.25, 0.2607], ["Mn", "2e", 0.4522, 0.25, 0.882], ["Cr", "2e", 0.5364, 0.25, 0.3616], ["S", "2e", 0.2518, 0.25, 0.6242], ["S", "2e", 0.344, 0.25, 0.0696], ["S", "2e", 0.6559, 0.25, 0.6303]], "relaxed_in": "r²SCAN", "starting_structure": "a calculated one from the Alexandria database"}, "values": {"refractive_index_at_long_wavelengths": 2.85, "electronic_permittivity": 8.1, "refractive_index_at_589_nm": 3.49, "refractive_index_at_589_nm_by_polarisation": {"at 3° from c": 3.4, "nearly perpendicular to the bc plane": 3.48, "along b": 3.58}, "birefringence_at_long_wavelengths": 0.138, "birefringence_at_589_nm": 0.181, "abbe_number": null, "onset_of_direct_absorption_at_1_per_μm_eV": 1.91, "onset_above_band_gap_eV": 0.39, "onset_of_direct_absorption_at_10_per_μm_eV": 2.33, "direct_absorption_at_589_nm_per_μm": 3.4, "efficiency_of_an_ideal_solar_cell_0.5_μm_thick_by_direct_absorption_percent": 19.1}, "ground_state": {"method": "r²SCAN", "program": "dft", "energy_above_hull_meV_per_atom": 33, "magnetic_order": "antiferromagnetic"}, "notes_on_the_results": {"notes": ["Every transition is moved up by 0.59 eV, which makes the least direct gap 1.78 eV, as in HSE06. The band gap in HSE06 is 1.52 eV, and without phonons nothing is absorbed between the two.", "The transition across r²SCAN's least direct gap is weak: its Kane energy 2|p|²/m is 0.02 eV, as a mean over polarisations. The first transition at that point whose mean Kane energy is 1 eV or more lies 1.10 eV higher.", "Some polarisation reaches 1 per μm at 1.87 eV, and at 2.09 eV all of them do, a spread of 0.22 eV. The first polarisation lies at 6° from a and the last perpendicular to the ab plane, 82° apart.", "Up to 9 eV, the mean ε₂, smoothed by 0.1 eV, has a peak of 8.8 at 4.0 eV.", "Light of 589 nm lies above the direct gap, so the index there is the real part of a complex one, which we haven't tested and which can change fast with the wavelength. The mean index rises by 0.4131 from 656 to 486 nm, for an Abbe number of 6.0, which doesn't count, since the crystal absorbs at or near those wavelengths.", "Sunlight (AM1.5G) offers 28.3 mA/cm² above the band gap of 1.52 eV, of which a film 500 nm thick on a mirror, with no reflection at its front, absorbs 17.1 by direct transitions. With only the radiative loss of a perfect absorber with that gap, a film's efficiency would be 19.1%.", "The remaining notes are on the crystal's structure and ground state.", "Without a U, the gap in r²SCAN of a compound with moments on an open d shell can be several times too narrow."]}, "run_times": {"this_property": ["HSE06 single point with band energies (24 atoms, 18 k-points, bands at 10 k-points, spin-polarised): 1.7 min on 16 vCPUs (Intel Xeon).", "r²SCAN single point with independent-particle optics (24 atoms, 80 k-points, 40-point k-mesh for the optics, 258 bands, k·p interpolation between the k-points, spin-polarised): 3.4 min on 16 vCPUs (Intel Xeon).", "r²SCAN single point with independent-particle optics (24 atoms, 80 k-points, 1 k-point for the optics, 75 empty bands, spin-polarised): 1.9 min on 16 vCPUs (Intel Xeon).", "Together these used 1.8 vCPU-hours."]}}